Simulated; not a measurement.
{"material": "amorphous SiO₂/largely crystalline HfO₂ with an oxide layer of Tc", "family": "dipole layers between amorphous silica and largely crystalline hafnia", "design": {"dopant": "Tc", "codopant": null, "share": 50}, "added_cations_1e14_per_cm2": {"Tc": 7.26}, "method": "Learned potentials made this structure. NEP89 quenched the two films, and PET-MAD relaxed them, and then, with every mass set to 25 u, melted the middle of the stack at 5000 K, held it at 3200 K for 4.5 ps, cooled it to 1400 K in 9 ps and then to 100 K, and relaxed it. r²SCAN at 500 eV (PAW, Γ point, dipole correction) then relaxed it for up to 12 steps, towards 0.12 eV/Å. Atoms tagged 0 stayed where the potentials put them, and those tagged 2 moved as one body. The undoped stacks' and crystalline oxides' values were calculated beforehand in the DFT code, with the same PAW files. A threshold shift is the vacuum step of a blank, which is the same stack with a layer of HfO₂, less this stack's. In trials with Tc alone, no chain of bonds joined the silica to the hafnia in 8 of 11 cells. The shift of such a cell is that of two separate faces with the oxide between them, and not of a bonded gate stack.", "check_against_measurements": "This method missed its check: for six elements, differences between mean shifts were 0.32 V off, where 0.25 was allowed and predicting no change gives 0.44. That supports a large change's direction, and not its size. The other quantities are unchecked. No measured shift was compared for Tc.", "limits": "There is no silicon channel, gate metal or fixed charge, and the layer was put at the interface by hand. The potentials have no explicit long-range electrostatics. PET-MAD's energies favour large dipoles more than r²SCAN's do, so it probably exaggerates differences between layers. The slab's free faces can set its gap. The melt's height is fixed by an assumed volume for each oxide, which the added thickness mostly repeats.", "note": "This is one small glass. Its step scatters from glass to glass by 0.6 to 1.2 V, depending on the layer, so only the mean of many is a prediction. A state's shares are as the DFT code divides it among the atoms, and another division would give other shares.", "zero_of_the_shifts": "The blank only adds HfO₂ to HfO₂, which should shift nothing, yet its vacuum step lies 0.26 ± 0.05 V from that of the stack with no layer, for an unknown cause. So the zero of these shifts is unsure by about that much, and those from the blank were mostly more negative than the measured ones.", "r2SCAN": {"vacuum_step_hafnia_less_silica_eV": -0.906, "slab_gap_eV": 0.985, "highest_filled_state_shares": {"Si": 0.0, "O": 0.95, "Hf": 0.05, "Tc": 0.0}, "lowest_empty_state_shares": {"Si": 0.0, "O": 0.48, "Hf": 0.01, "Tc": 0.51}, "threshold_shift_V": -0.878, "largest_force_left_eV_per_angstrom": 0.116, "dopants": {"Tc": {"effective_coordination_number": 3.76, "oxygen_bond_angstrom": 1.713, "share_of_its_oxygens_on_Si": 0.07, "share_of_its_oxygens_on_Hf": 0.23}}, "Si_O_Si_bridges": 47, "oxygens_on_one_Si": 2, "O_O_bonds": 0}, "structure_from_the_learned_potentials": {"cell_angstrom": [10.5, 10.5, 33.0], "elements": "Si Si Si O O Si O Si O O O O O Si O Si O Si O O O Si O O Si O O O O O Si Si Si O Si Si O Si O O O O Si O Si O O O O O Si Si O O O Si Si O O O Si O O Si O O O O O O O O O O Hf O Hf Hf Hf O O Hf O O O O O O Hf Hf O Hf Hf O O Hf Hf O O Hf Hf Hf O O O Hf O Hf O Hf Hf O O O O O Hf O O Hf O O O O O O O O O O Hf O O O O O Hf O O Hf O O O Hf O Tc O O O O Tc O O Tc O O Tc O O O O Tc O O O Tc O O O O O O O O Tc Tc O O O O", "tags": "011111111000010101011101111100100011001111100111110000000001000010010111211122221121122112212122121221212111221211121122111121211211222121222221111111111111111111111111111111111111", "positions_angstrom": [[6.223, 4.49, 6.817], [6.156, 4.316, 9.893], [8.397, 2.506, 10.73], [4.121, 3.08, 12.517], [8.985, 7.56, 13.428], [1.264, 5.721, 10.935], [1.004, 4.974, 9.532], [9.462, 7.416, 11.883], [10.336, 6.051, 11.678], [4.187, 0.811, 6.166], [7.568, 8.087, 6.268], [6.368, 3.982, 8.345], [7.666, 4.291, 6.069], [5.047, 7.318, 12.573], [9.73, 7.758, 7.749], [4.563, 1.548, 12.269], [4.166, 2.169, 8.361], [7.37, 0.535, 12.456], [9.373, 4.705, 8.004], [8.53, 1.639, 12.106], [3.584, 0.566, 13.105], [2.935, 9.617, 12.866], [4.89, 8.663, 6.622], [1.753, 9.443, 13.972], [7.684, 8.346, 13.988], [6.912, 5.695, 10.116], [8.155, 7.617, 10.948], [7.027, 10.303, 11.037], [3.679, 10.112, 8.46], [10.27, 10.38, 7.477], [7.486, 0.141, 9.516], [9.988, 9.17, 8.491], [6.169, 7.696, 7.077], [6.127, 0.39, 8.642], [6.766, 7.277, 10.176], [3.905, 4.536, 11.846], [9.416, 6.224, 5.72], [9.2, 7.764, 6.215], [9.652, 3.448, 10.382], [2.309, 4.821, 11.777], [3.889, 8.335, 13.045], [10.461, 8.634, 11.486], [1.345, 8.631, 10.627], [8.571, 9.499, 9.168], [10.389, 3.931, 9.016], [5.468, 7.688, 11.053], [8.333, 1.512, 9.455], [6.953, 3.247, 10.814], [1.988, 7.147, 10.642], [7.786, 9.897, 13.515], [9.216, 4.729, 6.373], [3.746, 9.859, 6.84], [6.428, 7.874, 8.701], [5.076, 3.48, 6.212], [2.205, 9.547, 6.299], [0.645, 10.102, 6.144], [0.906, 2.618, 6.474], [0.977, 9.071, 9.111], [0.717, 1.18, 5.672], [4.613, 4.445, 10.375], [3.995, 2.358, 6.74], [5.842, 6.102, 6.779], [2.51, 2.918, 6.348], [4.596, 0.791, 9.123], [4.477, 1.088, 10.7], [0.59, 2.769, 8.094], [10.373, 3.712, 5.798], [2.351, 9.647, 11.353], [10.183, 8.895, 5.449], [6.348, 7.597, 13.478], [6.03, 1.31, 12.892], [4.588, 5.766, 12.669], [9.761, 4.643, 25.729], [7.611, 3.542, 17.677], [7.982, 4.836, 22.259], [2.854, 3.59, 21.839], [1.012, 0.508, 26.022], [6.261, 8.416, 27.119], [2.757, 3.17, 27.121], [6.261, 9.89, 25.73], [4.51, 6.004, 23.889], [9.765, 2.306, 23.441], [6.26, 1.918, 25.536], [0.975, 0.78, 23.863], [6.246, 6.135, 21.975], [4.509, 1.873, 27.494], [1.011, 1.878, 27.494], [4.546, 0.766, 23.861], [6.287, 2.248, 23.453], [9.761, 3.172, 27.122], [2.762, 9.893, 25.736], [9.766, 7.488, 23.351], [6.258, 3.168, 27.121], [9.562, 6.254, 21.86], [1.011, 7.126, 27.495], [9.764, 8.421, 27.123], [4.658, 10.112, 22.15], [2.761, 1.92, 25.536], [4.824, 0.073, 19.89], [4.51, 0.506, 26.021], [4.508, 5.754, 26.015], [8.013, 10.076, 22.239], [6.264, 7.166, 25.532], [6.304, 3.645, 21.966], [8.007, 1.873, 27.493], [0.811, 10.232, 22.104], [6.273, 0.925, 21.909], [2.798, 2.163, 23.375], [8.012, 7.123, 27.488], [1.01, 5.759, 26.019], [6.264, 7.481, 23.398], [1.007, 4.32, 27.548], [8.012, 3.345, 23.757], [0.992, 6.006, 23.784], [4.509, 3.306, 23.67], [4.509, 4.314, 27.543], [1.104, 4.72, 22.044], [4.367, 8.545, 23.425], [9.767, 1.922, 25.538], [2.762, 8.418, 27.121], [2.83, 6.085, 21.862], [1.199, 9.956, 19.969], [9.702, 0.969, 21.922], [6.328, 8.926, 21.897], [8.009, 4.316, 27.544], [8.013, 6.073, 23.905], [9.763, 9.893, 25.735], [8.026, 8.582, 23.688], [1.091, 3.288, 23.59], [6.26, 4.64, 25.729], [2.772, 7.27, 23.434], [7.994, 0.792, 23.883], [4.512, 7.121, 27.488], [2.76, 7.17, 25.535], [9.771, 7.172, 25.535], [5.053, 4.707, 19.952], [8.009, 5.755, 26.017], [1.227, 8.562, 23.221], [2.758, 4.642, 25.733], [8.01, 0.504, 26.022], [4.513, 9.563, 27.546], [8.009, 9.565, 27.547], [1.013, 9.568, 27.551], [4.573, 4.773, 22.17], [7.764, 1.898, 15.321], [2.876, 9.844, 19.436], [1.841, 3.665, 17.774], [9.745, 3.768, 21.999], [7.525, 8.28, 15.62], [9.695, 8.974, 21.887], [9.51, 5.948, 19.486], [0.98, 2.811, 20.227], [2.763, 0.642, 21.933], [6.036, 4.392, 18.545], [2.956, 8.943, 18.05], [3.42, 8.86, 20.817], [5.815, 8.39, 16.373], [9.775, 3.688, 15.741], [6.444, 0.742, 17.674], [10.131, 9.889, 15.841], [0.618, 5.452, 20.036], [6.388, 0.806, 19.337], [10.48, 1.649, 17.987], [6.426, 2.491, 19.639], [9.258, 7.604, 19.512], [1.379, 2.316, 18.648], [5.908, 8.613, 18.047], [5.045, 9.72, 15.694], [9.542, 5.577, 17.85], [8.067, 5.012, 20.042], [7.279, 4.588, 15.018], [2.809, 1.162, 18.84], [4.94, 3.731, 17.473], [6.41, 5.905, 17.937], [0.892, 0.173, 15.062], [8.123, 3.438, 15.922], [4.853, 7.062, 16.031], [7.778, 10.493, 19.945], [1.968, 0.805, 16.203], [0.279, 1.418, 14.129]]}, "structure_after_r2SCAN": {"cell_angstrom": [10.5, 10.5, 33.0], "elements": "Si Si Si O O Si O Si O O O O O Si O Si O Si O O O Si O O Si O O O O O Si Si Si O Si Si O Si O O O O Si O Si O O O O O Si Si O O O Si Si O O O Si O O Si O O O O O O O O O O Hf O Hf Hf Hf O O Hf O O O O O O Hf Hf O Hf Hf O O Hf Hf O O Hf Hf Hf O O O Hf O Hf O Hf Hf O O O O O Hf O O Hf O O O O O O O O O O Hf O O O O O Hf O O Hf O O O Hf O Tc O O O O Tc O O Tc O O Tc O O O O Tc O O O Tc O O O O O O O O Tc Tc O O O O", "tags": "011111111000010101011101111100100011001111100111110000000001000010010111211122221121122112212122121221212111221211121122111121211211222121222221111111111111111111111111111111111111", "positions_angstrom": [[6.223, 4.49, 6.817], [6.162, 4.321, 9.892], [8.397, 2.506, 10.72], [4.138, 3.087, 12.519], [8.994, 7.562, 13.408], [1.284, 5.721, 10.925], [1.014, 4.965, 9.529], [9.479, 7.412, 11.87], [10.359, 6.051, 11.668], [4.187, 0.811, 6.166], [7.568, 8.087, 6.268], [6.368, 3.982, 8.345], [7.666, 4.291, 6.069], [5.076, 7.324, 12.596], [9.73, 7.758, 7.749], [4.578, 1.554, 12.268], [4.166, 2.169, 8.361], [7.378, 0.535, 12.44], [9.373, 4.705, 8.004], [8.537, 1.634, 12.089], [3.6, 0.567, 13.101], [2.957, 9.615, 12.859], [4.89, 8.663, 6.622], [1.771, 9.487, 13.987], [7.713, 8.354, 13.988], [6.924, 5.695, 10.113], [8.184, 7.61, 10.924], [7.033, 10.301, 11.026], [3.679, 10.112, 8.46], [10.27, 10.38, 7.477], [7.487, 0.145, 9.507], [9.988, 9.17, 8.491], [6.169, 7.696, 7.077], [6.127, 0.39, 8.642], [6.784, 7.276, 10.171], [3.924, 4.547, 11.855], [9.416, 6.224, 5.72], [9.2, 7.764, 6.215], [9.651, 3.449, 10.377], [2.332, 4.835, 11.776], [3.901, 8.333, 13.054], [10.48, 8.63, 11.482], [1.359, 8.628, 10.619], [8.571, 9.499, 9.168], [10.389, 3.931, 9.016], [5.513, 7.697, 11.083], [8.329, 1.517, 9.444], [6.953, 3.246, 10.81], [2.002, 7.145, 10.618], [7.796, 9.903, 13.504], [9.216, 4.729, 6.373], [3.746, 9.859, 6.84], [6.428, 7.874, 8.701], [5.076, 3.48, 6.212], [2.205, 9.547, 6.299], [0.645, 10.102, 6.144], [0.906, 2.618, 6.474], [0.977, 9.071, 9.111], [0.717, 1.18, 5.672], [4.624, 4.46, 10.381], [3.995, 2.358, 6.74], [5.842, 6.102, 6.779], [2.51, 2.918, 6.348], [4.596, 0.791, 9.123], [4.488, 1.095, 10.7], [0.59, 2.769, 8.094], [10.373, 3.712, 5.798], [2.367, 9.637, 11.352], [10.183, 8.895, 5.449], [6.346, 7.611, 13.55], [6.043, 1.31, 12.89], [4.618, 5.77, 12.684], [10.31, 4.994, 25.852], [8.109, 3.797, 17.804], [8.549, 5.151, 22.36], [3.365, 3.889, 21.937], [1.561, 0.859, 26.145], [6.81, 8.768, 27.242], [3.306, 3.521, 27.244], [6.81, 10.241, 25.853], [5.063, 6.337, 23.994], [10.297, 2.618, 23.561], [6.809, 2.269, 25.66], [1.522, 1.114, 23.97], [6.811, 6.453, 22.091], [5.058, 2.224, 27.617], [1.56, 2.229, 27.618], [5.087, 1.113, 23.967], [6.831, 2.585, 23.566], [10.309, 3.523, 27.245], [3.311, 10.244, 25.859], [10.319, 7.799, 23.477], [6.806, 3.52, 27.244], [10.27, 6.499, 22.006], [1.56, 7.477, 27.618], [10.313, 8.772, 27.246], [5.205, 10.448, 22.285], [3.31, 2.272, 25.659], [5.286, 0.385, 20.021], [5.059, 0.858, 26.144], [5.057, 6.106, 26.138], [8.552, 10.387, 22.37], [6.813, 7.518, 25.655], [6.854, 3.969, 22.078], [8.555, 2.225, 27.616], [1.337, 10.542, 22.252], [6.803, 1.254, 22.002], [3.33, 2.491, 23.47], [8.56, 7.475, 27.611], [1.559, 6.111, 26.142], [6.811, 7.799, 23.513], [1.556, 4.672, 27.671], [8.561, 3.691, 23.864], [1.554, 6.356, 23.954], [5.038, 3.64, 23.767], [5.058, 4.666, 27.666], [1.606, 5.076, 22.243], [4.9, 8.882, 23.535], [10.316, 2.274, 25.661], [3.31, 8.77, 27.244], [3.357, 6.408, 21.998], [1.743, 10.029, 20.121], [10.231, 1.262, 22.051], [6.861, 9.246, 22.02], [8.558, 4.667, 27.667], [8.589, 6.416, 23.991], [10.312, 10.244, 25.858], [8.567, 8.913, 23.807], [1.628, 3.627, 23.737], [6.809, 4.991, 25.852], [3.327, 7.591, 23.58], [8.526, 1.136, 23.996], [5.061, 7.473, 27.611], [3.308, 7.521, 25.658], [10.32, 7.523, 25.658], [5.646, 5.072, 20.041], [8.558, 6.106, 26.14], [1.789, 8.887, 23.33], [3.306, 4.994, 25.856], [8.559, 0.856, 26.145], [5.062, 9.914, 27.669], [8.558, 9.916, 27.67], [1.562, 9.92, 27.674], [5.107, 5.09, 22.278], [7.974, 2.303, 15.349], [3.386, 9.939, 19.575], [2.119, 3.624, 17.756], [10.303, 4.019, 22.083], [7.655, 8.328, 15.627], [10.229, 9.27, 22.011], [10.19, 6.097, 19.516], [1.561, 2.639, 20.231], [3.295, 0.896, 22.02], [6.586, 4.741, 18.617], [3.399, 8.901, 18.286], [4.082, 9.034, 20.893], [6.039, 8.474, 16.537], [10.304, 3.599, 15.9], [6.871, 0.974, 17.827], [10.191, 10.256, 15.781], [1.215, 5.457, 20.126], [6.866, 1.116, 19.482], [10.831, 1.562, 18.09], [6.875, 2.811, 19.732], [10.14, 7.77, 19.534], [1.784, 2.23, 18.61], [6.29, 8.824, 18.168], [5.2, 9.749, 15.837], [10.175, 5.679, 17.895], [8.683, 5.333, 20.148], [8.055, 5.035, 15.195], [3.296, 1.098, 18.678], [5.436, 4.184, 17.544], [7.044, 6.245, 18.041], [1.005, 0.38, 14.952], [8.633, 3.693, 16.036], [5.084, 7.105, 16.374], [8.278, 10.827, 20.062], [2.101, 1.051, 16.053], [0.484, 1.56, 13.884]]}, "run_times": ["melt and quench of 2 cells with the learned potential PET-MAD, 64 runs (180 atoms): 2,883 to 8,793 s each on 4 vCPUs (AMD EPYC, Intel Xeon).", "r²SCAN relaxation, 114 runs (180 atoms): 167 to 1,161 s each on 16 vCPUs (AMD EPYC, Intel Xeon).", "HSE06 single point, 4 runs (180 atoms): 916 to 1,909 s each on 16 vCPUs (AMD EPYC, Intel Xeon).", "r²SCAN relaxation (180 atoms): 895 s on 16 vCPUs (AMD EPYC)."]}